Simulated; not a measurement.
{"formula": "Tl2CuAsCl6", "space_group": "Fm-3m", "property": "refractive index and optical absorption", "method": {"name": "r²SCAN by independent particles, moved to HSE06's gap, without excitons, local fields, phonons or spin–orbit coupling", "program": "dft", "known_error": "In our tests on 54 crystals with direct gaps over 1.2 eV, it missed the refractive index measured below the gap by 3% on average, while Abbe numbers were about a quarter too high, and absorption near the edge was often only half the measured."}, "notes": ["The onsets share the error of HSE06's gap. In our tests on 80 compounds of Cu or Ag, HSE06 missed the measured gap by 0.35 eV on average, and was usually too narrow.", "In our tests on five halides of Tl or Pb, HSE06's gap with the coupling was 0.4 to 1.0 eV narrower than the measured one.", "Coordinates of k are in the reciprocal axes of the conventional cell.", "The remaining notes are on the crystal's structure and ground state.", "r²SCAN binds monovalent Cu in halides too weakly against divalent Cu and the metal, by 0.3 to 0.5 eV for each Cu atom in our tests against measurement. So it makes the real CuCl, CuBr and CuI unstable, and halides with less Cu too stable.", "r²SCAN puts Cu's and Ag's filled d levels too high, so such a compound's gap is typically 1 to 2 eV too narrow, and can close."], "caution": "Some of these results are doubtful; see the notes after them.", "structure": {"cell": {"a": 9.948}, "sites": [["Tl", "8c", 0.25, 0.25, 0.25], ["Cu", "4a", 0, 0, 0], ["As", "4b", 0.5, 0.5, 0.5], ["Cl", "24e", 0.2474, 0, 0]], "relaxed_in": "r²SCAN", "starting_structure": "a calculated one from the Open Quantum Materials Database"}, "values": {"refractive_index_at_long_wavelengths": 2.51, "electronic_permittivity": 6.31, "refractive_index_at_589_nm": 2.89, "abbe_number": null, "onset_of_direct_absorption_at_1_per_μm_eV": 2.74, "onset_above_band_gap_eV": 1.22, "onset_of_direct_absorption_at_10_per_μm_eV": 2.74, "direct_absorption_at_589_nm_per_μm": 0, "efficiency_of_an_ideal_solar_cell_0.5_μm_thick_by_direct_absorption_percent": 3.9}, "ground_state": {"method": "r²SCAN", "program": "dft", "energy_above_hull_meV_per_atom": 28, "magnetic_order": "none"}, "notes_on_the_results": {"notes": ["Every transition is moved up by 0.93 eV, which makes the least direct gap 2.74 eV, as in HSE06. The band gap in HSE06 is 1.51 eV, and without phonons nothing is absorbed between the two.", "The transition across r²SCAN's least direct gap, at a point near k = (0.69, 0.5, 0.31), is allowed: its Kane energy 2|p|²/m is 1.03 eV, as a mean over polarisations.", "Up to 10 eV, the mean ε₂, smoothed by 0.1 eV, has peaks of 11 at 3.0 eV, 11 at 3.5 eV, 8.3 at 7.2 eV and 1.8 at 9.7 eV.", "The index rises by 0.5936 from 656 to 486 nm, for an Abbe number of 3.2, which doesn't count, since the crystal absorbs at or near those wavelengths.", "Sunlight (AM1.5G) offers 28.6 mA/cm² above the band gap of 1.51 eV, of which a film 500 nm thick on a mirror, with no reflection at its front, absorbs 3.7 by direct transitions. With only the radiative loss of a perfect absorber with that gap, a film's efficiency would be 3.9%. With so indirect a gap a real film also absorbs with a phonon's help, as silicon does, and could be far more efficient."]}, "run_times": {"this_property": ["HSE06 single point with band energies (10 atoms, 4×4×4 k-mesh, bands at 1 k-point): 37 s on 16 vCPUs (Intel Xeon).", "r²SCAN single point with independent-particle optics (10 atoms, 5×5×5 k-mesh, 97 bands, k·p interpolation between the k-points): 33 s on 4 vCPUs (Intel Xeon).", "r²SCAN single point with independent-particle optics (10 atoms, 5×5×5 k-mesh, 1 k-point for the optics, 18 empty bands): 13 s on 4 vCPUs (Intel Xeon).", "Together these used 13 vCPU-minutes."]}}